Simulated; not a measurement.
{"formula": "MgAg3Zn", "space_group": "C2/c", "property": "electric field gradients and quadrupole couplings", "method": {"name": "r²SCAN", "program": "dft", "known_error": "In our tests on 74 crystals, 83 quadrupole couplings of various elements lay typically 10% from the measured ones, and within 25% four times in five, though small ones can be far off."}, "notes": ["The gradients are for atoms at rest. Vzz is the tensor's principal value of largest size. A coupling is the size of eQVzz/h, for the isotope's tabulated quadrupole moment Q (Stone, IAEA, INDC(NDS)-0833, 2021). A site's number counts its element's sites in the structure's order."], "caution": "Some of these results are doubtful; see the notes after them.", "structure": {"cell": {"a": 4.824, "b": 14.77, "c": 4.826, "beta": 103.09}, "sites": [["Mg", "4e", 0, 0.1506, 0.25], ["Ag", "4e", 0, 0.552, 0.25], ["Ag", "4e", 0, 0.7493, 0.25], ["Ag", "4e", 0, 0.9462, 0.25], ["Zn", "4e", 0, 0.354, 0.25]], "relaxed_in": "r²SCAN", "starting_structure": "a calculated one from the Alexandria database"}, "values": {"sites": {"Mg": {"Vzz_1e21_V_per_m2": 0.21, "asymmetry": 0.33, "isotope": "25Mg", "quadrupole_coupling_size_MHz": 0.99, "highest_NQR_line_MHz": 0.291}, "Ag1": {"Vzz_1e21_V_per_m2": 2.53, "asymmetry": 0.11}, "Ag2": {"Vzz_1e21_V_per_m2": -3.14, "asymmetry": 0.92}, "Ag3": {"Vzz_1e21_V_per_m2": 2.55, "asymmetry": 0.05}, "Zn": {"Vzz_1e21_V_per_m2": 0.8, "asymmetry": 0.39, "Vzz_axis": "along b (along its bonds to Ag and Mg)", "isotope": "67Zn", "quadrupole_coupling_size_MHz": 2.36, "highest_NQR_line_MHz": 0.689}}}, "ground_state": {"method": "r²SCAN", "program": "dft", "energy_above_hull_meV_per_atom": 17, "magnetic_order": "none"}, "notes_on_the_results": {"notes": ["At Zn, a coarser mesh of k-points changes the gradient by 8%.", "At Mg, Ag1, Ag2 and Ag3, a coarser mesh of k-points may change the gradient by up to a quarter, or by 0.04 × 10²¹ V/m² where it is small.", "Where the asymmetry is near 1, Vzz's sign and axis say little.", "The remaining notes are on the crystal's structure and ground state.", "The crystal's relaxation began in space group P-1 with 10 atoms in the primitive cell, and ended within 0.03 Å of the higher symmetry of space group C2/c."]}, "run_times": {"this_property": ["r²SCAN single point with electric field gradients, 2 runs (10 atoms): 46 s (1,232 k-points) and 2.1 min (2,700 k-points) on 16 vCPUs (Intel Xeon)."]}}